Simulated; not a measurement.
{"formula": "PtIn2", "space_group": "C2/m", "property": "optical response and colour of a metal", "method": {"name": "r²SCAN", "program": "dft", "known_error": "In our tests on 21 metals, its reflectance near 633 nm missed the measured one by 4 percentage points in the median, but by 19 to 28 in copper, TiN and AuAl₂, and in an earlier test by 38 in VN."}, "notes": ["The spectrum is that of independent particles, without local fields or spin–orbit coupling. The free electrons' damping isn't calculated, but taken as 0.1 eV. The transitions between bands are smeared by 0.1 eV, and their lifetimes, which would smooth peaks and dips, are left out.", "A reflectance is a flat surface's at normal incidence, and the colour is that of its mirror reflection in daylight. They and ε are means over polarisations. The film is free-standing and has that mean ε, and the sunlight is AM1.5G. The sphere is far smaller than the wavelength, and a value for a range is a mean over photon energy.", "The lowest plasmon is taken as the first energy at which ε₁ rises through zero with an ε₂ under 2, or under 5 if that zero is sharp. The strongest peak of energy loss can lie far higher. Over 8 eV ε₁ often grazes zero, so the plasmon can be many eV wide, and another zero could have counted. Its energy hasn't been tested against measurement."], "values": {"unscreened_plasma_energy_of_free_electrons_eV": 5.44, "least_unscreened_plasma_energy_over_polarisations_eV": 4.49, "polarisation_of_plasmon_and_onset": "in the direction in which the crystal conducts best", "lowest_plasmon_eV": 12.65, "interband_onset_eV": null, "reflectance_percent": {"450 nm": 59, "550 nm": 58, "633 nm": 62, "650 nm": 62}, "permittivity_at_633_nm": {"ε1": -4.8, "ε2": 21}, "interband_ε2": {"0.5 eV": 64, "0.75 eV": 54, "1 eV": 38, "1.25 eV": 32, "1.5 eV": 25, "2 eV": 20, "3 eV": 14, "5 eV": 6.8}, "plasmonic_quality_−ε1/ε2_at_633_nm": 0.23, "colour_CIELAB": {"L*": 81, "a*": 2, "b*": 0, "C*": 2}, "sunlight_absorbed_by_an_opaque_piece_percent": 35, "daylight_through_a_10_nm_film_percent": 22, "width_of_hyperbolic_range_eV": 0.0, "absorption_of_a_small_sphere_in_water_um2_per_um3": {"400 to 700 nm": 15, "700 to 1350 nm": 4.3}, "mean_interband_ε2_from_800_to_2500_nm": 42}, "structure": {"cell": {"a": 9.71, "b": 3.82, "c": 7.64, "beta": 117.76}, "sites": [["Pt", "4i", 0.1443, 0, 0.182], ["In", "4i", 0.1619, 0, 0.5677], ["In", "4i", 0.4067, 0, 0.1216]], "relaxed_in": "r²SCAN", "starting_structure": "a calculated one from the Alexandria database"}, "ground_state": {"method": "r²SCAN", "program": "dft", "energy_above_hull_meV_per_atom": 105, "magnetic_order": "none"}, "notes_on_the_results": {"notes": ["The free electrons' plasma energy is 5.44 eV (5.9 at 13° from c, 5.8 along b and 4.5 at 41° from a). The plasmon is given for light polarised in the direction in which the crystal conducts best. With the transitions between bands, the lowest plasmon lies at 12.65 eV, where that polarisation's ε₁ rises through zero and ε₂, with the free electrons' part, is 1.0.", "Up to 8 eV, the mean ε₂ of the transitions between bands has a local peak of 64 at 0.5 eV. For light polarised in the direction in which the crystal conducts best, the ε₂ of the transitions between bands is already over 1 at 0.3 eV, the lowest energy that is looked at, so no onset is given. A clear window, in which it stays under 1 just above the plasmon, is looked for only where the plasmon lies under 5 eV.", "At 633 nm, by axis, ε is −12 + 14i at 16° from c, −9.2 + 24i along b and 7.0 + 24i at 44° from a. Depending on the polarisation, the reflectance runs from 53 to 68%, a contrast of 15 points.", "The absorption of a small sphere of it in water has no strong, clear peak between 0.5 and 5 eV, but rises to 78 μm² per μm³ by 5 eV. The sphere's plasmon needs ε₁ near −3.5 and a small ε₂.", "From 1.32 eV to 2.55 eV, ε₁ is negative for one polarisation and positive for another. But to count as hyperbolic it has to be larger in size than ε₂ in both, and no such range is 0.05 eV wide. Within that stretch it comes nearest at 1.76 eV, where ε is −17 + 17i at 14° from c and 8.6 + 21i at 41° from a.", "The remaining notes are on the crystal's structure and ground state.", "The crystal lies 105 meV per atom above another structure of this formula, a measured one (COD 9009697) in space group Fm-3m."]}, "run_times": {"this_property": ["r²SCAN single point with independent-particle optics (6 atoms, 525 k-points, 92 bands, k·p interpolation between the k-points): 2.1 min on 4 vCPUs (Intel Xeon)."]}}